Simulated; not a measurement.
{"formula": "Cu2InCrO4", "space_group": "P-3m1", "property": "lattice thermal conductivity", "of": {"temperature_K": 300}, "method": {"name": "the phonons' Boltzmann equation with three-phonon, four-phonon and isotope scattering but none by spins, and wave-like tunnelling between branches, on forces from r²SCAN+U", "program": "The DFT code, phono3py 4.13 and FourPhonon 1.3, with our own scripts for the force constants", "known_error": "In our test of r²SCAN near 300 K on 44 crystals that are bonded in three dimensions, it lay typically 13% above single crystals' measured values and 50% above polycrystals', and one in ten was off by a factor of 2. None of those was a metal or a magnet, or held hydrogen."}, "notes": ["The conductivity is a mean over directions, for the perfect lattice as it is at 0 K, whether or not that survives to this temperature.", "The force constants were fitted to the forces in 108 randomly displaced supercells, with Born charges found by perturbation theory with PBEsol+U, on the crystal as relaxed in that, with a U of 2.8 eV on Cr.", "The forces are those of the ferromagnetic state that was calculated, at 0 K. Heat that the spins carry is left out, and so is their scattering of phonons. That scattering would lower the lattice's part, above all where the spins are disordered. In our test at 300 K, MnF₂, MnO and MnTe, and NiO and Fe₂O₃ with a U, came out at 0.7 to 1.4 times their measured conductivities, but Cr₂O₃ at 3.4 times.", "The strongest bonds set the cubic forces' share, which says little of a loosely held atom.", "The carriers' medians are weighted by the heat that each mode carries, and that of the free path needn't be the product of the other two. These medians follow whichever modes still carry the heat, so more scattering can raise them.", "Branches are counted from the lowest at each wavevector.", "The phonons' mesh has 1,445 wavevectors, and a listed mode's share of the heat is that of all its equivalent wavevectors together. The modes nearest Γ also stand for the longer waves that the mesh misses, so their shares, and those of the lowest frequencies, depend on the mesh.", "The grains' walls are taken to scatter every phonon. The values by axis within one grain include tunnelling.", "The crystal is taken as perfectly ordered, and any mixing of its elements on one kind of site, as in a solid solution, would usually lower the conductivity, and greatly if their masses differ widely.", "An element's sites are numbered in the order in which the structure lists them.", "The heat capacity and the diffusivity too are the vibrations' alone.", "Wavevectors q are in the reciprocal axes of the conventional cell.", "The remaining notes are on the crystal's structure and ground state.", "r²SCAN binds monovalent Cu in oxides too weakly against divalent Cu and the metal, by about 0.1 eV for each Cu atom in our test against measurement. So it makes Cu₂O unstable against CuO and Cu, though the real one is stable.", "In our tests on oxides, the gap in r²SCAN with a U missed measured ones by 0.5 eV on average, and was about as often too wide as too narrow.", "r²SCAN+U can choose the wrong magnetic order, or give one to a crystal that really has none."], "caution": "The crystal's structure or ground state is in some doubt; see the notes after the results.", "structure": {"cell": {"a": 3.148, "c": 11.464}, "sites": [["Cu", "2d", "1/3", "2/3", 0.2597], ["In", "1a", 0, 0, 0], ["Cr", "1b", 0, 0, 0.5], ["O", "2d", "1/3", "2/3", 0.0993], ["O", "2d", "1/3", "2/3", 0.4186]], "relaxed_in": "r²SCAN+U (U = 1 eV on Cr)", "starting_structure": "a calculated one from the Open Quantum Materials Database"}, "values": {"conductivity_W_per_m_K": 32, "conductivity_by_axis_W_per_m_K": {"a": 28, "b": 28, "c": 40}, "isotopically_pure_conductivity_W_per_m_K": 33, "conductivity_in_100_nm_grains_W_per_m_K": 14, "conductivity_by_axis_within_one_100_nm_grain_W_per_m_K": {"a": 13, "b": 13, "c": 15}, "frequency_below_which_heat_is_carried_in_100_nm_grains_cm-1": {"50%": 117, "90%": 250}, "percent_of_heat_by_the_lowest_three_branches_in_100_nm_grains": 30, "lattice_thermal_diffusivity_mm2_per_s": 12, "isochoric_heat_capacity_MJ_per_m3_K": 2.62, "heat_carriers": {"median_free_path_nm": 200, "median_speed_km_per_s": 3.3, "median_lifetime_ps": 57, "percent_of_heat_capacity_that_carries_half_the_heat": 0.95}, "frequency_below_which_heat_is_carried_cm-1": {"50%": 58, "90%": 201}, "percent_of_heat_by_frequency_cm-1": {"0 to 25": 8, "25 to 50": 31, "50 to 75": 23, "75 to 100": 8, "100 to 125": 5, "125 to 150": 4, "150 to 175": 5, "175 to 200": 5, "200 to 225": 4, "225 to 250": 2, "over 250": 4}, "percent_of_heat_by_branch": {"1": 18, "2": 24, "3": 10, "4": 10, "5": 12, "6": 4, "7 to 24": 22}, "modes_that_carry_the_most_heat": [{"branch": 2, "at": "q = (1/17, 1/17, 1/5)", "equivalent_wavevectors": 12, "frequency_cm-1": 44, "speed_km_per_s": 4.4, "lifetime_ps": 150, "percent_of_heat": 4.0}, {"branch": 3, "at": "q = (1/17, 0, 0)", "equivalent_wavevectors": 6, "frequency_cm-1": 42, "speed_km_per_s": 5.4, "lifetime_ps": 130, "percent_of_heat": 3.9}, {"branch": 4, "at": "q = (1/17, 0, 1/5)", "equivalent_wavevectors": 6, "frequency_cm-1": 56, "speed_km_per_s": 6.3, "lifetime_ps": 89, "percent_of_heat": 2.9}, {"branch": 5, "at": "q = (0, 0, 1/5)", "equivalent_wavevectors": 2, "frequency_cm-1": 48, "speed_km_per_s": 8.2, "lifetime_ps": 130, "percent_of_heat": 2.5}, {"branch": 2, "at": "q = (1/17, 0, 0)", "equivalent_wavevectors": 6, "frequency_cm-1": 24, "speed_km_per_s": 3.1, "lifetime_ps": 230, "percent_of_heat": 2.3}, {"branch": 2, "at": "q = (0, 1/17, 1/5)", "equivalent_wavevectors": 6, "frequency_cm-1": 35, "speed_km_per_s": 3.7, "lifetime_ps": 200, "percent_of_heat": 2.3}, {"branch": 2, "at": "q = (1/17, 0, 1/5)", "equivalent_wavevectors": 6, "frequency_cm-1": 35, "speed_km_per_s": 3.6, "lifetime_ps": 200, "percent_of_heat": 2.2}, {"branch": 4, "at": "q = (0, 1/17, 1/5)", "equivalent_wavevectors": 6, "frequency_cm-1": 56, "speed_km_per_s": 6.1, "lifetime_ps": 69, "percent_of_heat": 2.2}], "heat_capacity_weighted_anharmonic_linewidth_percent_of_frequency": 0.98, "cubic_forces_at_classical_thermal_displacements_percent_of_harmonic": 18, "four_phonon_percent_of_heat_carrying_phonons_scattering": 12, "tunnelling_percent_of_conductivity": 0}, "ground_state": {"method": "r²SCAN+U", "program": "dft", "energy_above_hull_meV_per_atom": 56, "magnetic_order": "ferromagnetic", "kind_of_order_is_decided_in_this_method": false}, "notes_on_the_results": {"notes": ["The conductivity would be 17% higher without four-phonon scattering, and unchanged in the relaxation-time approximation.", "Our own correction for the longest sound waves, which phono3py's mesh samples poorly, gives 11% of the conductivity.", "By the fitted force constants, the lowest optical mode at Γ is 48 cm⁻¹, moving the atoms mostly perpendicular to c, with 38% of its kinetic energy on In, 32% on Cr and 27% on O (18% on O2); and the lowest mode of the waves that double the cell, at A, is 27 cm⁻¹, moving the atoms mostly perpendicular to c, with 64% of its kinetic energy on In, 18% on Cu and 17% on O (17% on O1). Under 40 cm⁻¹ the fit can be off by tens of cm⁻¹, and can hide a weak instability. A mode can be low because its atoms are heavy, so these shares needn't show which atom is held most loosely.", "A separate calculation of its harmonic spectrum, by frozen waves, found no imaginary mode at its own wavevectors.", "The remaining notes are on the crystal's structure and ground state.", "The magnetic order is undecided, since the lowest states are too close to rank with confidence.", "The gap depends on the order: in r²SCAN+U and on the same k-points, another state, with opposed spins and no net moment, has a gap that is 0.09 eV wider."]}, "run_times": {"this_property": ["Drawing of randomly displaced supercells: 1 s on 4 vCPUs (Intel Xeon).", "r²SCAN+U single point, 104 runs (spin-polarised): from 9 s (24 atoms, 24 k-points) to 45 s (40 atoms, 24 k-points) on 16 vCPUs, summing to 32 min.", "r²SCAN+U single point, 8 runs (24 atoms, 18 k-points, spin-polarised): 27 to 35 s each on 4 vCPUs (AMD EPYC), summing to 4.0 min.", "PBEsol+U single point, 2 runs (8 atoms, spin-polarised): 7 s (98 k-points) and 13 s (576 k-points) on 4 vCPUs (AMD EPYC).", "PBEsol+U relaxation (8 atoms, 225 k-points, spin-polarised, 5 steps): 15 s on 4 vCPUs (AMD EPYC).", "PBEsol+U single point with band energies (8 atoms, 576 k-points, bands at 179 k-points, spin-polarised): 13 s on 16 vCPUs (AMD EPYC).", "PBEsol+U single point with band energies, 2 runs (8 atoms, 576 k-points, spin-polarised): 14 s (bands at 34 k-points) and 15 s (bands at 9 k-points) on 4 vCPUs (AMD EPYC).", "PBEsol+U DFPT permittivity and Born charges with their ground state (8 atoms, 300 k-points, further k-points of its own for the field's response, spin-polarised): 23 s on 16 vCPUs (AMD EPYC).", "phono3py and FourPhonon, phonon Boltzmann transport with three-phonon scattering and randomly sampled four-phonon processes, after a fit of force constants to given forces (8 atoms, 1,445 three-phonon q-points): 8.5 min on 16 vCPUs (AMD EPYC).", "Together these used 11 vCPU-hours."]}}